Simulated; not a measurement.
{"formula": "Cu2NiAsS4", "space_group": "I-42m", "property": "band gap", "method": {"name": "HSE06, without phonons or spin–orbit coupling", "program": "dft", "known_error": "In our tests HSE06 left no gap in two magnets that are measured to have one of about 1 eV or more."}, "notes": ["The calculation keeps the crystal's symmetry, so it could miss a gap that needs orbitals or charges to order, or atoms to pair.", "The remaining notes are on the crystal's structure and ground state.", "Without a U, r²SCAN can turn an insulating sulfide or selenide with moments into a metal, as r²SCAN did GaV₄S₈ in our tests, though most such metals had no gap in HSE06 either.", "r²SCAN can give a metal moments that are too large, or that the real one lacks, and can choose the wrong order."], "values": {"band_gap_eV": 0.0, "sizes_of_the_largest_moments_within_atomic_spheres_μB": {"Ni": 0.91}}, "structure": {"cell": {"a": 5.324, "c": 10.141}, "sites": [["Cu", "4d", 0, 0.5, 0.25], ["Ni", "2a", 0, 0, 0], ["As", "2b", 0, 0, 0.5], ["S", "8i", 0.244, 0.244, 0.1238]], "relaxed_in": "r²SCAN", "starting_structure": "a calculated one from the Alexandria database"}, "ground_state": {"method": "r²SCAN", "program": "dft", "energy_above_hull_meV_per_atom": 98, "band_gap_eV": 0.0, "magnetic_order": "antiferromagnetic"}, "notes_on_the_results": {"notes": ["The valence and conduction bands overlap, by at least 0.05 eV."]}, "run_times": {"this_property": ["HSE06 single point with band energies (16 atoms, 64 k-points, bands at 10 k-points, spin-polarised): 4.0 min on 16 vCPUs (Intel Xeon).", "HSE06 single point with band energies (16 atoms, 64 k-points, bands at 10 k-points, spin-polarised): 2.4 min on 32 vCPUs (Intel Xeon).", "PBEsol+U single point, 2 runs (16 atoms, 8 k-points, spin-polarised): 16 to 17 s each on 4 vCPUs (Intel Xeon).", "PBEsol+U search for the lowest filling of the orbitals (16 atoms, 8 k-points, spin-polarised, light settings): 41 s on 4 vCPUs (Intel Xeon).", "Together these used 2.4 vCPU-hours."]}}